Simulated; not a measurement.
{"formula": "Nd3CuGeSe7", "space_group": "P6_3", "property": "electric field gradients and quadrupole couplings", "method": {"name": "r²SCAN+rVV10", "program": "our DFT code", "known_error": "In our tests on 74 crystals, 83 quadrupole couplings of various elements lay typically 10% from the measured ones, and within 25% four times in five, though small ones can be far off."}, "notes": ["The gradients are for atoms at rest. Vzz is the tensor's principal value of largest size. A coupling is the size of eQVzz/h, for the isotope's tabulated quadrupole moment Q (Stone, IAEA, INDC(NDS)-0833, 2021). A site's number counts its element's sites in the structure's order.", "Any hyperfine field from the 4f moments of Nd is left out.", "The remaining notes are on the crystal's structure and ground state.", "Nd is calculated as trivalent, with its 4f electrons held in the core, so their moment and levels are left out. Its PAW file is pslibrary's, regenerated with an added f projector that was set by agreement with VASP.", "r²SCAN+rVV10 puts Cu's and Ag's filled d levels too high, so such a compound's gap is typically 0.6 to 1.1 eV too narrow, and can close."], "caution": "Some of these results are doubtful; see the notes after them.", "values": {"sites": {"Nd": {"Vzz_1e21_V_per_m2": null}, "Cu": {"Vzz_1e21_V_per_m2": 7.29, "asymmetry": 0.0, "Vzz_axis": "along c", "isotope": "63Cu", "quadrupole_coupling_size_MHz": 38.8, "highest_NQR_line_MHz": 19.4}, "Ge": {"Vzz_1e21_V_per_m2": -1.89, "asymmetry": 0.0, "isotope": "73Ge", "quadrupole_coupling_size_MHz": 8.97, "highest_NQR_line_MHz": 1.5}, "Se1": {"Vzz_1e21_V_per_m2": 30.3, "asymmetry": 0.0}, "Se2": {"Vzz_1e21_V_per_m2": 6.24, "asymmetry": 0.92}, "Se3": {"Vzz_1e21_V_per_m2": 31.3, "asymmetry": 0.08}}}, "structure": {"cell": {"a": 10.55, "c": 6.097}, "sites": [["Nd", "6c", 0.1315, 0.3561, 0], ["Cu", "2a", 0, 0, 0.0321], ["Ge", "2b", "1/3", "2/3", 0.4157], ["Se", "2b", "1/3", "2/3", 0.7964], ["Se", "6c", 0.0952, 0.256, 0.5203], ["Se", "6c", 0.0982, 0.5787, 0.2596]], "relaxed_in": "r²SCAN+rVV10", "starting_structure": "a calculated one from the Materials Project"}, "ground_state": {"method": "r²SCAN+rVV10", "program": "our DFT code", "energy_above_hull_meV_per_atom": 0, "magnetic_order_without_4f_moments": "none"}, "notes_on_the_results": {"notes": ["In 10²¹ V/m², Vzz comes out as −8.11 (asymmetry 0.91) at Nd. That isn't given as a value, since the 4f electrons are frozen as a round shell, which leaves out their own gradient.", "By Löwdin's projections, Cu's d orbitals hold 9.78 electrons, and dxy + dx²−y² − (dxz + dyz)/2 − dz² is −0.10, with z along the axis of Vzz. These counts move charge from anions to cations, so they compare only between sites with like neighbours, and to about 0.03 electron. A positive imbalance makes Vzz more positive, but uneven p orbitals, which aren't counted, often outweigh it.", "Where the asymmetry is near 1, Vzz's sign and axis say little."]}, "run_times": {"this_property": ["Our DFT code, r²SCAN+rVV10 single point with electric field gradients (24 atoms, 96 k-points): 58 s on 16 vCPUs (AMD EPYC).", "Our DFT code, r²SCAN+rVV10 single point (24 atoms, 96 k-points): 50 s on 16 vCPUs (AMD EPYC).", "Together these used 29 vCPU-minutes."]}}